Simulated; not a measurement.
{"formula": "V2Fe3Co4", "space_group": "C2/m", "property": "relaxed structure and formation energy", "method": {"name": "r²SCAN", "program": "dft", "known_error": "On magnetic metals in our tests, it missed measured formation enthalpies by 0.08 eV per atom and volumes by 2% on average. Its competing phases and elements may have used any of our builds. Put on one zero, their energies agreed within 0.13 meV per atom in nine of ten, but about one magnetic run in fifty ended in another state."}, "notes": ["A learned potential took the relaxation's first steps, and DFT finished it. No distortion of lower symmetry was looked for, except any that an order of spins or orbitals brings, so the crystal may be unstable against one.", "The hull is built from a list of measured and predicted phases of these elements, in the same method. Most of those were relaxed by a learned potential and then loosely by DFT, which in a few left the potential's cell as it was.", "In our tests the cohesive energies of 22 transition metals missed by 0.4 eV per atom on average, and a compound carries its elements' errors in proportion.", "The states at the Fermi level are averaged over about 0.1 eV.", "A label such as Fe1 counts that element's sites, in the structure's order.", "The formation energy is relative to bcc V, ferromagnetic bcc Fe and ferromagnetic fcc Co (lower in r²SCAN than its usual form).", "Our list of phases has no other structure of this formula, so none was compared.", "r²SCAN puts the magnetic metals Cr, Fe and Co too low in energy beside many of their compounds, so one that has been made can seem unstable, most of all where that element is among its competing phases. In our tests, the formation energies of CoSb, Co₂P, Zr₂Co, HfCo₂, FeGe, FeSi and Cr₃Si lay about 0.1 to 0.2 eV per atom above measured ones, but those of Pt's alloys with Cr or Fe (CrPt₃, FePt, FePt₃ and Fe₃Pt) lay about as far below.", "r²SCAN can give a metal moments that are too large, or that the real one lacks, and can choose the wrong order."], "caution": "Some of these results are doubtful; see the notes after them.", "values": {"formation_energy_eV_per_atom": -0.079, "energy_above_hull_meV_per_atom": 120, "cohesive_energy_eV_per_atom": 4.77, "band_gap_eV": 0.0, "states_at_fermi_level_per_eV_per_atom": 0.76, "unenhanced_sommerfeld_coefficient_mJ_per_K2_per_mol_of_atoms": 1.8, "density_g_per_cm3": 7.95, "volume_Å3_per_atom": 11.73, "magnetic_order": "ferrimagnetic", "kind_of_order_is_decided_in_this_method": true, "net_moment_μB_per_formula_unit": 12.18, "dimensions_of_bonding": 3, "is_polar": false, "nearest_neighbours_Å": {"Co–Co": 2.45, "Fe–Co": 2.45, "V–Fe": 2.48}, "neighbours": {"V": "5 Fe (2 at 2.48, 2 at 2.49 and 1 at 2.82 Å), 7 Co at 2.51 to 2.82 Å and 2 V at 2.91 Å", "Fe1": "8 Co (4 at 2.46, 2 at 2.84 and 2 at 2.86 Å), 4 V at 2.48 Å and 2 Fe at 2.91 Å", "Fe2": "6 Co (4 at 2.45 to 2.46 and 2 at 2.89 to 2.90 Å), 3 V (2 at 2.49 and 1 at 2.82 Å) and 5 Fe (2 at 2.50, 1 at 2.77 and 2 at 2.91 Å)", "Co1": "6 Fe (4 at 2.45 to 2.46 and 2 at 2.86 to 2.89 Å), 5 Co (2 at 2.47, 1 at 2.82 and 2 at 2.91 Å) and 3 V (2 at 2.51 and 1 at 2.79 Å)", "Co2": "6 Co (2 at 2.45, 2 at 2.47 and 2 at 2.91 Å), 4 Fe (2 at 2.46, 1 at 2.84 and 1 at 2.90 Å) and 4 V (2 at 2.52 and 2 at 2.82 Å)"}, "lowest_mixture_of_other_formulas": [{"formula": "FeCo", "space_group": "Pm-3m", "share_of_atoms": 0.667, "formation_energy_eV_per_atom": -0.219, "structure_is_from": "the Materials Project"}, {"formula": "V3Co", "space_group": "Pm-3n", "share_of_atoms": 0.222, "formation_energy_eV_per_atom": -0.16, "structure_is_from": "the Materials Project"}, {"formula": "VCo", "space_group": "Pm-3m", "share_of_atoms": 0.111, "formation_energy_eV_per_atom": -0.155, "structure_is_from": "the Materials Project"}], "energy_above_that_mixture_meV_per_atom": 120}, "structure": {"cell": {"a": 8.982, "b": 2.915, "c": 8.536, "beta": 109.13}, "sites": [["V", "4i", 0.3328, 0, 0.7768], ["Fe", "2a", 0, 0, 0], ["Fe", "4i", 0.3367, 0, 0.4477], ["Co", "4i", 0.0037, 0, 0.6664], ["Co", "4i", 0.3349, 0, 0.1078]], "relaxed_in": "r²SCAN", "before_relaxation": {"source": "a calculated one from the Alexandria database", "space_group": "C2/m", "cell": {"a": 7.948, "b": 3.552, "c": 7.573, "beta": 107.57}, "sites": [["V", "4i", 0.3358, 0, 0.7849], ["Fe", "2a", 0, 0, 0], ["Fe", "4i", 0.3365, 0, 0.4425], ["Co", "4i", 0.0006, 0, 0.6641], ["Co", "4i", 0.3332, 0, 0.1106]]}}, "notes_on_the_results": {"notes": ["The crystal's relaxation moved far from the starting structure."]}, "run_times": {"relaxation_and_ground_state": ["The learned potential PET-OMat, first guess at the structure, which DFT may not use (9 atoms): 12 s on 4 vCPUs (AMD EPYC).", "r²SCAN single point, 3 runs (9 atoms, spin-polarised): from 40 s (98 k-points) to 88 s (320 k-points, light settings) on 4 vCPUs, summing to 3.4 min.", "r²SCAN relaxation, 3 runs (spin-polarised): from 16 s (9 atoms, 432 k-points, 4 steps) to 60 s (9 atoms, 384 k-points, 15 steps) on 16 vCPUs (AMD EPYC), summing to 2.2 min.", "r²SCAN single point, 56 runs (9 atoms, light settings): from 8 s (288 k-points) to 2.2 min (288 k-points, spin-polarised) on 4 vCPUs, summing to 44 min.", "r²SCAN single point, 17 runs (spin-polarised): from 7 s (9 atoms, 320 k-points, light settings) to 36 s (18 atoms, 440 k-points) on 16 vCPUs, summing to 4.6 min.", "r²SCAN single point with band energies, 2 runs (9 atoms, 864 k-points, spin-polarised): 24 s (bands at 286 k-points) and 25 s (bands at 285 k-points) on 16 vCPUs (AMD EPYC).", "Together these used 5.2 vCPU-hours."]}}